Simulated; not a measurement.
{"formula": "Ge5Si11", "space_group": "P1", "property": "point defect", "of": {"defect": "C on Ge's site", "site": ["Ge", "1a", 0, 0, 0]}, "method": {"name": "HSE06 supercell at one k-point, with the atoms held where r²SCAN left them after a search in PBEsol, and corrected for its size", "program": "VASP 6.6.1, with our DFT code for the band gap and the permittivities, and pydefect 0.10.1 for the correction", "known_error": "This sort of defect wasn't checked systematically, but donors' levels deeper than 0.1 eV were 0.3 eV from measured ones on average, and anion vacancies' 0.5 eV."}, "notes": ["VASP then ran HSE06 on one of the defect's structures and on the perfect cell, with the atoms held. Those are the states that were stable in r²SCAN or might become so, and the hybrid hasn't tested any other charge. The valence-band top is the perfect cell's highest level, moved by r²SCAN's step from its k-point to the true top, and the gap of 1.1 eV is HSE06's by our DFT code.", "An electron that might trap itself beside it wasn't sought. Only the nearest neighbours are listed, so longer bonds may be left out."], "structure": {"cell": {"a": 6.746, "b": 10.303, "c": 10.304, "alpha": 81.78, "beta": 83.73, "gamma": 70.9}, "sites": [["Ge", "1a", 0, 0, 0], ["Ge", "1a", 0.0012, 0.2508, 0.2502], ["Ge", "1a", 0.0026, 0.8747, 0.3741], ["Ge", "1a", 0.3693, 0.6746, 0.7389], ["Ge", "1a", 0.3714, 0.4253, 0.4812], ["Ge", "1a", 0.3719, 0.0438, 0.6136], ["Ge", "1a", 0.4946, 0.4347, 0.6924], ["Ge", "1a", 0.5025, 0.1852, 0.4356], ["Ge", "1a", 0.8723, 0.7317, 0.5513], ["Ge", "1a", 0.8784, 0.3564, 0.674], ["Si", "1a", 0.0007, 0.6251, 0.1264], ["Si", "1a", 0.0001, 0.375, 0.8794], ["Si", "1a", 0.3711, 0.2931, 0.8656], ["Si", "1a", 0.3738, 0.547, 0.1103], ["Si", "1a", 0.3793, 0.17, 0.2312], ["Si", "1a", 0.3799, 0.7965, 0.3584], ["Si", "1a", 0.379, 0.9192, 0.9876], ["Si", "1a", 0.4967, 0.8105, 0.562], ["Si", "1a", 0.4994, 0.3132, 0.0637], ["Si", "1a", 0.4984, 0.0608, 0.8182], ["Si", "1a", 0.5018, 0.9369, 0.188], ["Si", "1a", 0.502, 0.5654, 0.3093], ["Si", "1a", 0.5016, 0.6868, 0.9424], ["Si", "1a", 0.8707, 0.2367, 0.0467], ["Si", "1a", 0.8692, 0.9836, 0.7971], ["Si", "1a", 0.8729, 0.8577, 0.1716], ["Si", "1a", 0.8732, 0.4874, 0.2966], ["Si", "1a", 0.874, 0.608, 0.9261], ["Si", "1a", 0.878, 0.1089, 0.4239], ["Si", "1a", 0.9922, 0.7503, 0.7564], ["Si", "1a", 0.9958, 0.4991, 0.4983], ["Si", "1a", 0.9956, 0.1209, 0.6269]], "relaxed_in": "r²SCAN", "starting_structure": "a calculated one from the Open Quantum Materials Database"}, "values": {"host_band_gap_eV": 1.08, "stable_charges": [0], "transition_levels": []}, "ground_state": {"method": "r²SCAN", "program": "our DFT code", "energy_above_hull_meV_per_atom": 7, "magnetic_order": "none"}, "notes_on_the_results": {"notes": ["Charges from +2 to −2 were calculated, in a supercell of 64 atoms whose images lie 10.3 Å apart. There, at one mean-value k-point, away from Γ, VASP relaxed 14 defect structures with PBEsol, and then, with r²SCAN, the best at each charge that the defect held. A relaxation stops, often at its first step in the second functional, once it is predicted to gain under 4 meV more in the first or 8 meV in the second, and that gain is counted. One that runs out of steps may have up to 50 meV left. The size correction (after Kumagai and Oba) uses a static permittivity of 12.6 to 12.7 by axis. Of three sites it is on the one that is lowest at a charge of 0, by 0.06 and 0.39 eV in PBEsol. Its other charges were started only there, and on another site its levels may differ. Of the ten sites that Ge has, only three were calculated.", "The defect is neutral at every Fermi level, with no level found in the gap. No positive state was found to be stable in the gap. No negative state was found to be stable in the gap.", "Counting from the valence-band top, the study from r²SCAN's energies, in the same gap, has no level in the gap.", "At a charge of 0, it has 4 Si at 2.02 Å, where Ge had 4 Si at 2.41 Å.", "The remaining notes are on the crystal's structure and ground state.", "At its size, the gap in r²SCAN is typically 20 to 40% too narrow, by our tests, and can be under half the real one."]}, "run_times": {"this_property": ["Our DFT code, r²SCAN single point (32 atoms, 18 k-points): 14 s on 16 vCPUs (AMD EPYC).", "Our DFT code, HSE06 single point with band energies (32 atoms, 16 k-points, bands at 7 k-points): 7.6 min on 32 vCPUs (AMD EPYC).", "Our DFT code, r²SCAN single point with band energies (32 atoms, 32 k-points, bands at 4 k-points): 20 s on 16 vCPUs (AMD EPYC).", "Our DFT code, r²SCAN DFPT Γ-point phonons, permittivity and Born charges with their ground state (32 atoms, 40 k-points, 105-point k-mesh for the density and further k-points of its own for the field's response): 24 min on 16 vCPUs (AMD EPYC).", "pydefect, finite-size charge corrections, 11 runs: 2 to 3 s each on 4 vCPUs (AMD EPYC), summing to 27 s.", "Its runs, timed or not, include those on the perfect crystal, and the semilocal search for the defect's structures."]}}